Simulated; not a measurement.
{"formula": "FrCrMo2O8", "space_group": "P-3m1", "property": "band gap", "method": {"name": "HSE06, without phonons or spin–orbit coupling, but for the values that name the coupling", "program": "dft", "known_error": "In our tests on 44 magnetic insulators of 3d metals, HSE06 missed the measured gap, mostly an edge of absorption, by 0.7 eV on average, and was usually too wide."}, "notes": ["Whether the gap is direct is judged in the zone of the magnetic cell, which is twice as large as the crystal's primitive cell and folds its bands.", "Excitations within a partly filled d shell can absorb light far below this gap.", "That is with the moments along c, and is only an estimate, since a magnet's band edges may be other states in the two methods.", "The remaining notes are on the crystal's structure and ground state.", "Nearly all the compounds of Fr from which the hull is built are copies of like elements' compounds, so a missing competing phase is likelier than usual.", "r²SCAN+U can choose the wrong magnetic order, or give one to a crystal that really has none."], "values": {"band_gap_eV": 4.19, "gap_type": "indirect", "least_direct_gap_eV": 4.35, "band_gap_with_spin_orbit_eV": 4.18, "sizes_of_the_largest_moments_within_atomic_spheres_μB": {"Cr": 2.4}}, "structure": {"cell": {"a": 5.686, "c": 8.285}, "sites": [["Fr", "1a", 0, 0, 0], ["Cr", "1b", 0, 0, 0.5], ["Mo", "2d", "1/3", "2/3", 0.2967], ["O", "2d", "1/3", "2/3", 0.0884], ["O", "6i", 0.1614, 0.8386, 0.3617]], "relaxed_in": "r²SCAN+U (U = 1 eV on Cr and 2.7 eV on Mo)", "starting_structure": "a guess, made by putting other elements into another crystal's structure, with its cell estimated from like compounds, by learned potentials and a fit to DFT's volumes"}, "ground_state": {"method": "r²SCAN+U", "program": "dft", "energy_above_hull_meV_per_atom": 0, "band_gap_eV": 2.97, "band_gap_with_spin_orbit_eV": 2.96, "magnetic_order": "antiferromagnetic"}, "notes_on_the_results": {"notes": ["The gap with spin–orbit coupling is HSE06's, less the 0.01 eV that the coupling takes from the gap in r²SCAN+U on this structure."]}, "run_times": {"this_property": ["HSE06 single point with band energies (24 atoms, 12 k-points, bands at 1 k-point, spin-polarised): 57 s on 32 vCPUs (Intel Xeon)."]}}